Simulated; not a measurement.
{"material": "amorphous SiO₂/largely crystalline HfO₂ with an oxide layer of 75% Ca and 25% Mg", "family": "dipole layers between amorphous silica and largely crystalline hafnia", "design": {"dopant": "Ca", "codopant": "Mg", "share": 25}, "added_cations_1e14_per_cm2": {"Ca": 5.44, "Mg": 1.81}, "method": "Learned potentials made this structure. NEP89 quenched the two films, and PET-MAD relaxed them, and then, with every mass set to 25 u, melted the middle of the stack at 5000 K, held it at 3200 K for 4.5 ps, cooled it to 1400 K in 9 ps and then to 100 K, and relaxed it. r²SCAN at 500 eV (PAW, Γ point, dipole correction) then relaxed it for up to 12 steps, towards 0.12 eV/Å. Atoms tagged 0 stayed where the potentials put them, and those tagged 2 moved as one body. The undoped stacks' and crystalline oxides' values were calculated beforehand in the DFT code, with the same PAW files. A threshold shift is the vacuum step of a blank, which is the same stack with a layer of HfO₂, less this stack's.", "check_against_measurements": "This method missed its check: for six elements, differences between mean shifts were 0.32 V off, where 0.25 was allowed and predicting no change gives 0.44. That supports a large change's direction, and not its size. The other quantities are unchecked. No measured shift was compared for Ca.", "limits": "There is no silicon channel, gate metal or fixed charge, and the layer was put at the interface by hand. The potentials have no explicit long-range electrostatics. PET-MAD's energies favour large dipoles more than r²SCAN's do, so it probably exaggerates differences between layers. The slab's free faces can set its gap. The melt's height is fixed by an assumed volume for each oxide, which the added thickness mostly repeats.", "note": "This is one small glass. Its step scatters from glass to glass by 0.6 to 1.2 V, depending on the layer, so only the mean of many is a prediction. A state's shares are as the DFT code divides it among the atoms, and another division would give other shares.", "zero_of_the_shifts": "The blank only adds HfO₂ to HfO₂, which should shift nothing, yet its vacuum step lies 0.26 ± 0.05 V from that of the stack with no layer, for an unknown cause. So the zero of these shifts is unsure by about that much, and those from the blank were mostly more negative than the measured ones.", "threshold_shift_of_all_cells_V": {"mean": -0.756, "standard_error": 0.079, "cells": 127, "mean_from_the_stack_with_no_layer": -0.495}, "r2SCAN": {"vacuum_step_hafnia_less_silica_eV": -0.821, "slab_gap_eV": 4.248, "highest_filled_state_shares": {"Si": 0.04, "O": 0.94, "Hf": 0.0, "Mg": 0.0, "Ca": 0.02}, "lowest_empty_state_shares": {"Si": 0.0, "O": 0.4, "Hf": 0.59, "Mg": 0.0, "Ca": 0.0}, "threshold_shift_V": -0.42, "largest_force_left_eV_per_angstrom": 0.166, "dopants": {"Ca": {"effective_coordination_number": 4.87, "oxygen_bond_angstrom": 2.338, "share_of_its_oxygens_on_Si": 0.57, "share_of_its_oxygens_on_Hf": 0.61}, "Mg": {"effective_coordination_number": 4.64, "oxygen_bond_angstrom": 2.012, "share_of_its_oxygens_on_Si": 0.56, "share_of_its_oxygens_on_Hf": 0.67}}, "Si_O_Si_bridges": 38, "oxygens_on_one_Si": 20, "O_O_bonds": 0}, "structure_from_the_learned_potentials": {"cell_angstrom": [10.5, 10.5, 28.0], "elements": "Si Si O O O O Si Si O Si Si Si O O Si O O O O O Si Si Si O Si Si O O Si Si O Si O O O O O Si Si O O O O O O O O O O O Si O Si O O O Si O O O Si O O O O O O O O Si Si O O O O O Hf Hf Hf O O O Hf O O O O O Hf O Hf O Hf O O O O Hf O O Hf O Hf Hf Hf O O Hf Hf O Hf O O O O O Hf O O O O O Hf Hf Hf O Hf O Hf O O O O O O Hf O O O O O Hf O Hf O O Mg O Ca O Ca O Ca Ca Mg O Ca O Ca O", "tags": "1110111010001000001010101001111100010000111001100100101001011110011001011121111112121222212121211222122211121122221211122121211222111122222211211111111111111111", "positions_angstrom": [[1.988, 0.638, 15.834], [8.01, 1.179, 9.012], [1.591, 6.015, 9.578], [2.651, 1.291, 7.029], [1.078, 0.319, 14.552], [6.707, 7.391, 12.328], [2.949, 8.137, 12.08], [8.625, 1.405, 5.92], [9.329, 7.095, 11.523], [2.862, 2.906, 6.96], [1.826, 6.92, 8.312], [10.411, 3.842, 5.87], [5.837, 3.042, 12.735], [6.499, 3.457, 7.193], [7.624, 4.631, 7.237], [4.256, 3.054, 6.038], [7.015, 5.874, 6.413], [8.949, 10.359, 5.497], [7.464, 5.187, 11.158], [7.37, 8.236, 5.371], [4.643, 2.002, 12.258], [3.783, 0.12, 7.067], [4.016, 3.562, 9.862], [3.461, 9.398, 6.036], [7.76, 6.851, 11.229], [7.291, 8.768, 8.578], [8.755, 1.414, 7.563], [7.069, 4.746, 14.732], [8.599, 0.559, 11.793], [7.028, 4.164, 9.95], [7.522, 9.911, 11.961], [5.665, 4.049, 14.033], [2.096, 7.242, 5.166], [6.136, 8.044, 7.688], [7.091, 1.838, 5.434], [4.783, 5.25, 13.36], [9.135, 4.276, 6.783], [0.604, 6.722, 5.654], [6.324, 7.329, 6.224], [3.176, 3.6, 8.418], [4.337, 2.12, 10.601], [3.284, 2.344, 13.06], [7.41, 2.538, 9.73], [7.843, 4.937, 8.801], [9.776, 2.42, 5.288], [7.523, 7.844, 9.879], [1.622, 8.49, 8.951], [1.421, 3.504, 6.453], [3.222, 7.095, 7.489], [8.33, 1.897, 12.625], [3.409, 7.758, 6.011], [8.639, 8.682, 7.618], [7.839, 4.068, 16.061], [4.869, 7.239, 5.502], [3.524, 9.13, 10.919], [10.0, 7.893, 5.389], [8.78, 8.806, 5.97], [1.562, 0.168, 10.219], [7.026, 10.352, 8.825], [2.129, 5.189, 13.198], [3.487, 5.306, 12.367], [3.265, 4.328, 11.068], [3.558, 6.733, 11.62], [5.224, 0.85, 6.842], [3.758, 9.966, 8.528], [9.989, 0.045, 12.513], [5.447, 4.292, 9.672], [0.204, 5.249, 5.033], [0.657, 6.54, 7.271], [2.626, 9.644, 9.628], [5.748, 2.313, 6.321], [9.039, 0.653, 10.19], [6.063, 5.969, 19.314], [2.404, 2.201, 15.95], [7.886, 2.493, 22.962], [4.926, 3.316, 15.221], [5.405, 4.121, 18.73], [2.288, 3.576, 17.645], [5.776, 7.837, 18.518], [5.196, 7.311, 16.661], [9.811, 6.985, 14.979], [2.636, 5.997, 22.955], [9.268, 8.012, 18.92], [10.328, 2.496, 22.904], [6.122, 0.782, 17.014], [7.888, 5.991, 22.957], [2.63, 9.496, 22.959], [10.282, 7.748, 20.948], [9.033, 7.744, 22.534], [6.031, 8.916, 14.703], [6.446, 9.492, 21.434], [8.992, 10.131, 18.29], [9.034, 0.742, 22.536], [1.704, 4.58, 15.95], [7.559, 4.239, 21.145], [0.151, 7.547, 17.687], [3.996, 2.205, 18.066], [3.78, 0.744, 22.534], [5.032, 0.743, 20.95], [7.561, 0.74, 21.148], [9.583, 1.61, 14.145], [5.033, 7.742, 20.947], [3.78, 7.745, 22.531], [3.782, 4.245, 22.536], [4.085, 8.474, 15.49], [4.225, 9.327, 18.222], [0.764, 9.469, 19.453], [1.196, 5.997, 21.428], [5.858, 9.174, 12.788], [8.936, 6.049, 19.32], [6.446, 5.991, 21.433], [7.56, 7.744, 21.146], [5.032, 4.243, 20.951], [10.284, 0.744, 20.948], [8.338, 2.576, 15.575], [10.329, 5.996, 22.901], [0.611, 6.233, 16.22], [0.483, 2.768, 13.554], [1.181, 2.515, 19.201], [2.31, 7.748, 21.14], [2.311, 0.747, 21.143], [7.628, 7.846, 17.734], [6.445, 2.49, 21.434], [5.133, 0.629, 18.808], [1.194, 9.497, 21.429], [6.448, 9.592, 19.387], [0.104, 0.781, 18.83], [10.324, 9.497, 22.904], [1.197, 2.496, 21.431], [2.635, 2.496, 22.96], [6.808, 4.018, 17.296], [3.808, 8.526, 13.425], [8.948, 0.064, 15.41], [6.264, 2.368, 19.391], [5.071, 9.492, 22.902], [9.033, 4.241, 22.532], [5.077, 2.492, 22.908], [5.079, 5.996, 22.907], [7.882, 9.493, 22.967], [2.311, 4.246, 21.145], [9.214, 2.249, 18.149], [9.606, 4.342, 18.764], [10.283, 4.242, 20.946], [8.101, 0.893, 16.974], [0.839, 5.009, 18.27], [2.256, 7.634, 15.904], [2.152, 3.524, 14.316], [5.07, 0.49, 12.566], [0.67, 5.766, 11.523], [1.258, 0.23, 17.225], [2.118, 8.624, 18.018], [3.476, 10.413, 15.748], [1.615, 1.131, 12.258], [7.456, 7.213, 15.515], [4.52, 1.703, 16.083], [1.356, 8.198, 12.221], [10.367, 8.976, 10.486], [9.143, 4.872, 16.658], [10.498, 8.845, 14.032], [3.659, 4.825, 18.185]]}, "structure_after_r2SCAN": {"cell_angstrom": [10.5, 10.5, 28.0], "elements": "Si Si O O O O Si Si O Si Si Si O O Si O O O O O Si Si Si O Si Si O O Si Si O Si O O O O O Si Si O O O O O O O O O O O Si O Si O O O Si O O O Si O O O O O O O O Si Si O O O O O Hf Hf Hf O O O Hf O O O O O Hf O Hf O Hf O O O O Hf O O Hf O Hf Hf Hf O O Hf Hf O Hf O O O O O Hf O O O O O Hf Hf Hf O Hf O Hf O O O O O O Hf O O O O O Hf O Hf O O Mg O Ca O Ca O Ca Ca Mg O Ca O Ca O", "tags": "1110111010001000001010101001111100010000111001100100101001011110011001011121111112121222212121211222122211121122221211122121211222111122222211211111111111111111", "positions_angstrom": [[2.115, 0.382, 15.566], [8.006, 1.174, 8.991], [1.639, 6.034, 9.596], [2.651, 1.291, 7.029], [1.195, 0.225, 14.252], [6.921, 7.303, 12.426], [3.01, 8.012, 11.992], [8.625, 1.405, 5.92], [9.393, 7.036, 11.281], [2.862, 2.906, 6.96], [1.826, 6.92, 8.312], [10.411, 3.842, 5.87], [5.944, 2.931, 12.62], [6.499, 3.457, 7.193], [7.624, 4.631, 7.237], [4.256, 3.054, 6.038], [7.015, 5.874, 6.413], [8.949, 10.359, 5.497], [7.466, 5.147, 11.15], [7.37, 8.236, 5.371], [4.734, 1.916, 12.16], [3.783, 0.12, 7.067], [4.0, 3.547, 9.861], [3.461, 9.398, 6.036], [7.816, 6.795, 11.167], [7.291, 8.768, 8.578], [8.755, 1.414, 7.563], [7.246, 4.554, 14.534], [8.663, 0.466, 11.657], [7.02, 4.142, 9.94], [7.568, 9.84, 11.806], [5.793, 3.898, 13.946], [2.096, 7.242, 5.166], [6.136, 8.044, 7.688], [7.091, 1.838, 5.434], [4.844, 5.084, 13.332], [9.135, 4.276, 6.783], [0.604, 6.722, 5.654], [6.324, 7.329, 6.224], [3.176, 3.6, 8.418], [4.331, 2.078, 10.533], [3.431, 2.253, 13.05], [7.399, 2.524, 9.712], [7.843, 4.937, 8.801], [9.776, 2.42, 5.288], [7.423, 7.817, 9.879], [1.594, 8.496, 8.852], [1.421, 3.504, 6.453], [3.222, 7.095, 7.489], [8.45, 1.813, 12.479], [3.409, 7.758, 6.011], [8.639, 8.682, 7.618], [8.1, 3.829, 15.786], [4.869, 7.239, 5.502], [3.521, 8.989, 10.798], [10.0, 7.893, 5.389], [8.78, 8.806, 5.97], [1.576, 0.131, 10.14], [7.026, 10.352, 8.825], [2.178, 5.151, 13.283], [3.519, 5.21, 12.392], [3.208, 4.225, 11.105], [3.655, 6.599, 11.597], [5.224, 0.85, 6.842], [3.758, 9.966, 8.528], [10.07, -0.082, 12.31], [5.428, 4.288, 9.698], [0.204, 5.249, 5.033], [0.657, 6.54, 7.271], [2.617, 9.588, 9.57], [5.748, 2.313, 6.321], [9.099, 0.623, 10.071], [6.192, 5.48, 18.88], [2.429, 1.957, 15.8], [7.938, 1.943, 22.507], [5.164, 3.165, 15.202], [5.56, 3.626, 18.295], [2.4, 3.307, 17.513], [5.954, 7.28, 17.981], [5.404, 6.802, 16.112], [9.938, 6.684, 14.31], [2.688, 5.448, 22.501], [9.411, 7.568, 18.426], [10.38, 1.946, 22.45], [6.197, 0.451, 16.604], [7.94, 5.442, 22.502], [2.682, 8.947, 22.505], [10.334, 7.199, 20.493], [9.085, 7.195, 22.08], [6.131, 8.876, 14.551], [6.498, 8.943, 20.98], [9.04, 9.706, 17.864], [9.086, 0.192, 22.082], [1.762, 4.311, 15.871], [7.611, 3.69, 20.69], [0.223, 7.052, 17.114], [4.126, 1.876, 17.777], [3.832, 0.194, 22.08], [5.084, 0.193, 20.495], [7.613, 0.191, 20.694], [9.766, 1.46, 13.928], [5.085, 7.192, 20.493], [3.832, 7.196, 22.077], [3.834, 3.695, 22.082], [4.249, 8.272, 15.368], [4.314, 8.746, 17.49], [0.779, 8.89, 18.982], [1.249, 5.448, 20.974], [5.909, 9.091, 12.666], [8.985, 5.639, 18.895], [6.498, 5.442, 20.979], [7.612, 7.194, 20.692], [5.084, 3.694, 20.497], [10.336, 0.194, 20.494], [8.459, 2.314, 15.278], [10.381, 5.447, 22.447], [0.803, 6.014, 15.518], [0.591, 2.708, 13.312], [1.321, 1.97, 18.815], [2.362, 7.199, 20.686], [2.363, 0.198, 20.688], [7.779, 7.389, 17.228], [6.497, 1.94, 20.98], [5.224, 0.187, 18.356], [1.246, 8.948, 20.975], [6.419, 9.074, 18.909], [0.213, 0.285, 18.392], [10.376, 8.948, 22.449], [1.249, 1.947, 20.977], [2.687, 1.947, 22.506], [7.241, 3.692, 17.137], [3.91, 8.44, 13.281], [9.091, -0.19, 15.079], [6.412, 1.803, 18.928], [5.123, 8.943, 22.448], [9.085, 3.692, 22.077], [5.129, 1.943, 22.454], [5.131, 5.447, 22.453], [7.934, 8.944, 22.513], [2.363, 3.696, 20.69], [9.399, 1.825, 17.772], [9.749, 3.988, 18.385], [10.335, 3.693, 20.492], [8.184, 0.585, 16.634], [1.079, 4.67, 18.442], [2.384, 7.385, 15.522], [2.215, 3.324, 14.235], [5.133, 0.396, 12.398], [0.672, 5.738, 11.561], [1.404, -0.286, 16.851], [2.25, 7.854, 17.804], [3.611, 10.27, 15.373], [1.763, 1.096, 12.089], [7.524, 6.964, 14.896], [4.602, 1.463, 15.735], [1.416, 8.043, 12.124], [10.387, 8.907, 10.372], [9.486, 4.557, 16.246], [10.545, 8.78, 13.876], [3.867, 4.519, 17.852]]}, "run_times": ["melt and quench of 2 cells with the learned potential PET-MAD, 64 runs (160 atoms): 1,933 to 5,438 s each on 4 vCPUs (AMD EPYC, Intel Xeon).", "r²SCAN relaxation, 127 runs (160 atoms): 93 to 488 s each on 16 vCPUs (AMD EPYC, Intel Xeon).", "HSE06 single point, 4 runs (160 atoms): 426 to 916 s each on 16 vCPUs (AMD EPYC, Intel Xeon)."]}